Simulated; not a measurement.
{"formula": "Na2NpBr6", "space_group": "P4_2/mnm", "property": "relaxed structure and formation energy", "method": {"name": "r²SCAN+U (U = 1 eV on Np)", "program": "dft", "known_error": "On 18 oxides and halides of Np and Pu in our tests, each left out of the fit of its elements' energies, it missed measured formation enthalpies by 0.04 eV per atom on average, but, partly against estimated enthalpies, it put some halides 0.05 to 0.27 too low."}, "notes": ["A learned potential took the relaxation's first steps, and DFT finished it. No distortion of lower symmetry was looked for, except any that an order of spins or orbitals brings, so the crystal may be unstable against one.", "The values with spin–orbit coupling rest on a further run, with no atom moved and the spins started along c. All the others leave it out.", "The hull is built from a list of measured and predicted phases of these elements, in the same method. Most of those were relaxed by a learned potential and then loosely by DFT, which in a few left the potential's cell as it was.", "The energies of the metals with a U, and of O₂, F₂ and Cl₂, each have a shift that is fitted to measured formation enthalpies.", "In our tests on halides, partly against estimated enthalpies, the method favoured trivalent Np too much, by up to 0.25 eV per atom, which bears on the energy above the hull.", "A label such as Br1 counts that element's sites, in the structure's order.", "The formation energy is relative to bcc Na, Np's fitted energy and solid Br₂.", "The moments on neptunium are the spins alone, without the orbital moment, which opposes the spin and is usually as large or larger. The real moments on neptunium, and their order, may be quite different, or they may vanish.", "Neptunium has no stable isotope, so this crystal is radioactive.", "The formation energy isn't corrected for spin–orbit coupling.", "In our tests on NpO₂ and PuO₂, the gap in r²SCAN+U was 0.9 to 1.4 eV too narrow (against the measured gaps in McCleskey et al., J. Appl. Phys. 113, 013515, 2013).", "r²SCAN+U can choose the wrong magnetic order, or give one to a crystal that really has none."], "caution": "Some of these results are doubtful; see the notes after them.", "structure": {"cell": {"a": 6.86, "c": 12.879}, "sites": [["Na", "4e", 0, 0, 0.3341], ["Np", "2a", 0, 0, 0], ["Br", "4f", 0.2866, 0.2866, 0], ["Br", "8j", 0.3047, 0.3047, 0.3425]], "relaxed_in": "r²SCAN+U (U = 1 eV on Np)", "before_relaxation": {"source": "a calculated one from the Open Quantum Materials Database", "space_group": "P4_2/mnm", "cell": {"a": 6.909, "c": 12.964}, "sites": [["Na", "4e", 0, 0, 0.3342], ["Np", "2a", 0, 0, 0], ["Br", "4f", 0.2846, 0.2846, 0], ["Br", "8j", 0.3058, 0.3058, 0.3437]]}}, "values": {"formation_energy_eV_per_atom": -1.711, "energy_above_hull_meV_per_atom": 0, "band_gap_eV": 1.89, "gap_is_direct": false, "least_direct_gap_eV": 1.95, "density_g_per_cm3": 4.18, "volume_Å3_per_atom": 33.67, "magnetic_order": "antiferromagnetic", "kind_of_order_is_decided_in_this_method": false, "net_moment_μB_per_formula_unit": 0.0, "band_gap_with_spin_orbit_eV": 1.88, "dimensions_of_bonding": 3, "is_polar": false, "nearest_neighbours_Å": {"Np–Br": 2.78, "Na–Br": 2.96}, "neighbours": {"Na": "6 Br (4 at 2.96 and 2 at 2.98 Å) [NaBr₆ octahedron, angles 80 to 96°]", "Np": "6 Br at 2.78 Å [NpBr₆ octahedron, angles 86 to 94°]", "Br1": "1 Np at 2.78 Å and 2 Na at 2.98 Å", "Br2": "1 Np at 2.78 Å and 2 Na at 2.96 Å"}, "lowest_mixture_of_other_formulas": [{"formula": "NpBr4", "space_group": "C2/m", "share_of_atoms": 0.556, "formation_energy_eV_per_atom": -1.583, "structure_is_by_analogy": true}, {"formula": "NaBr", "space_group": "Fm-3m", "share_of_atoms": 0.444, "formation_energy_eV_per_atom": -1.807, "structure_is_from": "the Materials Project"}], "energy_above_that_mixture_meV_per_atom": -29}, "notes_on_the_results": {"notes": ["The lowest orders that were compared lie within 1 meV per magnetic atom of each other, so in this method the crystal would order only below about 10 K, if at all, unless other pairs of spins couple more strongly.", "Through its 6 Br, Na shares edges with 1 Na and 1 Np, and corners with 4 Na (Na–Br–Na 128°) and 4 Np. Through its 6 Br, Np shares edges with 2 Na, and corners with 8 Na.", "Another structure of this formula, one built by analogy in space group P-3m1, lies 2 meV per atom above the crystal, which counts as a tie, and its volume is about 3% smaller.", "The magnetic order is undecided, since the lowest states are too close to rank with confidence.", "Occupations of the f shells' natural orbitals, out of 1 for each spin, with U = 1 eV on Np: Np, majority 1.00 × 3, 0.17, 0.16, 0.15, 0.00 and minority 0.10, 0.09 × 2, 0.03, 0.02 × 2, 0.00. These 5f orbitals are found without spin–orbit coupling, which would mix them, so the real states are combinations of them.", "The electrons with a U may settle in several states, and this is the lowest that a search found in this cell.", "The band gap is indirect, from Γ to X. The least direct gap lies at Γ."]}, "run_times": {"relaxation_and_ground_state": ["The learned potential PET-OMat, first guess at the structure, which DFT may not use (18 atoms): 9 s on 4 vCPUs (AMD EPYC).", "r²SCAN+U single point, 8 runs (18 atoms): from 36 s (8 k-points, spin-polarised, light settings) to 89 s (16 k-points, spin-polarised) on 4 vCPUs (Intel Xeon), summing to 6.8 min.", "r²SCAN+U single point, 5 runs (spin-polarised): from 30 s (36 atoms, 18 k-points, light settings) to 66 s (18 atoms, 64 k-points) on 16 vCPUs (Intel Xeon), summing to 3.8 min.", "r²SCAN+U search for the lowest filling of the orbitals, 2 runs (18 atoms, 8 k-points, spin-polarised, light settings): 35 to 42 s each on 4 vCPUs (Intel Xeon).", "r²SCAN+U relaxation (18 atoms, 16 k-points, spin-polarised, 6 steps): 1.8 min on 16 vCPUs (Intel Xeon).", "r²SCAN+U single point with band energies, 4 runs (18 atoms, spin-polarised): from 32 s (18 k-points, bands at 12 k-points) to 2.1 min (64 k-points, bands at 46 k-points) on 16 vCPUs (Intel Xeon), summing to 4.7 min.", "r²SCAN+U+SOC single point with band energies (18 atoms, 18 k-points, bands at 12 k-points): 85 s on 16 vCPUs (AMD EPYC).", "Together these used 3.7 vCPU-hours."]}}